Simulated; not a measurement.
{"formula": "NaTl3Mo2O8", "space_group": "P-3m1", "property": "refractive index and optical absorption", "method": {"name": "r²SCAN by independent particles, moved to HSE06's gap, without excitons, local fields, phonons or spin–orbit coupling", "program": "dft", "known_error": "In our tests on 54 crystals with direct gaps over 1.2 eV, it missed the refractive index measured below the gap by 3% on average, while Abbe numbers were about a quarter too high, and absorption near the edge was often only half the measured."}, "notes": ["If p, d or f levels of Tl form a band edge, spin–orbit coupling mixes them, which can shrink the spread between polarisations.", "The onsets share the error of HSE06's gap. In our tests on 35 oxides of early transition metals to which it gave over 4 eV, HSE06's gap was always wider than the measured one, mostly an edge of absorption, by 1.0 eV on average.", "The remaining notes are on the crystal's structure and ground state.", "In a wide-gap oxide of Ti, V, Nb, Ta, Mo or W, the gap in r²SCAN is typically 0 to 15% below the measured edge of absorption, by our tests.", "With spin–orbit coupling a gap in r²SCAN is usually too narrow, so it needn't be nearer the real one than the gap without."], "caution": "Some of these results are doubtful; see the notes after them.", "structure": {"cell": {"a": 6.076, "c": 7.774}, "sites": [["Na", "1a", 0, 0, 0], ["Tl", "1b", 0, 0, 0.5], ["Tl", "2d", "1/3", "2/3", 0.166], ["Mo", "2d", "1/3", "2/3", 0.7136], ["O", "2d", "1/3", "2/3", 0.4865], ["O", "6i", 0.175, 0.825, 0.7918]], "relaxed_in": "r²SCAN", "starting_structure": "a calculated one from the Alexandria database"}, "values": {"refractive_index_at_long_wavelengths": 2.08, "electronic_permittivity": 4.33, "refractive_index_at_589_nm": 2.14, "refractive_index_at_589_nm_by_polarisation": {"across c": 2.13, "along c": 2.17}, "birefringence_at_long_wavelengths": 0.043, "birefringence_at_589_nm": 0.045, "abbe_number": 24, "onset_of_direct_absorption_at_1_per_μm_eV": 4.6, "onset_above_band_gap_eV": 0.18, "onset_of_direct_absorption_at_10_per_μm_eV": 4.93, "direct_absorption_at_589_nm_per_μm": 0, "efficiency_of_an_ideal_solar_cell_0.5_μm_thick_by_direct_absorption_percent": 0.0}, "ground_state": {"method": "r²SCAN", "program": "dft", "energy_above_hull_meV_per_atom": 0, "magnetic_order": "none"}, "notes_on_the_results": {"notes": ["Every transition is moved up by 0.76 eV, which makes the least direct gap 4.59 eV, as in HSE06. The band gap in HSE06 is 4.41 eV, and without phonons nothing is absorbed between the two.", "The transition across r²SCAN's least direct gap, at Γ, is allowed: its Kane energy 2|p|²/m is 1.60 eV, as a mean over polarisations (2.4 across c and 0.00 along c). That is summed over the 2 transitions within about 0.03 eV of the lowest.", "Some polarisation reaches 1 per μm at 4.59 eV, and at 4.89 eV all of them do, a spread of 0.30 eV. By axis, it is first reached at 4.59 eV across c and 4.89 eV along c.", "Up to 12 eV, the mean ε₂, smoothed by 0.1 eV, has peaks of 7.8 at 6.1 eV, 6.7 at 8.2 eV and 7.1 at 8.9 eV.", "Spin–orbit coupling, which is left out, narrows the least direct gap by 0.20 eV, and may move the onsets by as much."]}, "run_times": {"this_property": ["HSE06 single point with band energies (14 atoms, 18 k-points, bands at 2 k-points): 19 s on 16 vCPUs (Intel Xeon).", "r²SCAN single point with independent-particle optics (14 atoms, 100 k-points, 122 bands, k·p interpolation between the k-points): 73 s on 4 vCPUs (Intel Xeon).", "r²SCAN single point with independent-particle optics (14 atoms, 100 k-points, 1 k-point for the optics, 38 empty bands): 26 s on 4 vCPUs (Intel Xeon).", "Together these used 12 vCPU-minutes."]}}